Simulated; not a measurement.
{"film": "Mo5Si3", "face": "Mo₅Si₃(110)", "precursor": "MoBr4", "co_reactants": ["Si2H6"], "about": "A calculated cycle of thermal atomic layer deposition (ALD), in growth on one face of the film itself, so it says nothing of nucleation on another material. Its values are calculated, and use a measurement only where they say so. The precursor and the process may never have been tried, and volatility wasn't calculated. * marks an adsorbed species, (g) a gas and (s) a solid. Formulas show which atoms are joined, and no multiple bonds.", "caveat": "In rev-vdW-DF2's tests of this slab with Cl, CO and an adatom, a finer k-mesh than the energies' moved an energy of adsorption by up to 0.01 eV (0.7%), a wider cell (where the site was the same) by 0.010 eV (0.5%), and more held layers by 0.11 eV (5.8%), where the percentages are of those energies' mean size.", "series": ["Thermal ALD on Mo₅Si₃(110) with Si2H6, in which the metal's precursor changes", "Thermal ALD on Mo₅Si₃(110) from MoBr4, in which the co-reactant changes", "Thermal ALD from MoBr4 and Si2H6, in which the film or its face changes"], "conditions": "MoBr4 at 10 Pa for 2 s, then Si2H6 at 100 Pa for 10 s, each followed by 5 s in vacuum.", "method": {"slab": "The slab was cut from the crystal at rev-vdW-DF2's lattice (a = 9.661, c = 4.905 Å), and is 6.8 Å thick, with its lowest 39% of atoms held and Si outermost. In rev-vdW-DF2 it had the lowest surface energy of 18 endings of 3 low-index faces that aren't polar, each in its smallest cell, at chemical potentials midway between those of the film's equilibria with its two neighbouring solids.", "dft": "Plane-wave PAW DFT in our DFT code. Each adsorbed fragment and each step was calculated alone on a slab about 11 to 14 Å wide. Learned potentials proposed poses and paths, and rev-vdW-DF2 gave the structures and the adsorbates' harmonic vibrations. r²SCAN+rVV10, optB88-vdW and RPBE are single points on those. optB88-vdW is close kin to rev-vdW-DF2, so their agreement shows little. RPBE has no dispersion, and can leave a molecule unbound on those structures, which acts as a false barrier to its landing, so its kinetics means little for bulky precursors.", "network": "The steps were listed by rule: the loss of each ligand, the scissions of small fragments, chosen transfers of H and of ligands, and the ways to volatile products. A step outside that list may be faster. A metal complex or silane that any of our cycles doses is taken only in the pose in which it lands, even where a step makes it on the face. Some have a form that is lower by 0.2 to about 2 eV, so such a step can be far too slow.", "rates": "Harmonic transition-state theory, on the adsorbates' own modes less a saddle's lowest, with those under 50 cm⁻¹ raised to that, and ideal gases with their full entropy. There's no tunnelling, and equivalent paths count once. Diffusion and a molecule's landing in its adsorbed state are assumed to have no barrier. An atom joins or leaves a solid, with no barrier, as a bare adatom. On a flat face a lone one usually lies well above the solid, so the last ligand may leave more easily at a real step or island. A metal atom can also do so with one of the face's O, as at a kink, and in a further run with one halogen. Either can give etching, which may or may not be real. Where DFT's layers of a compound film's own elements, or of Al or Zn, gather into islands, atoms also pass straight between those and the solids, which can speed etching as well as growth, though a step's values are a lone adatom's. Other atoms first have to leave theirs.", "simulation": "Our own mean-field rate equations, with 15 sites a nm² and nothing fitted to measurements, ran from the clean face for up to 100 cycles. Residues can go on building up for thousands, so even a growth that isn't marked as still changing may later fall, or stop. By-products never return, one with a metal, Si or B but no C or H leaves no faster than its vapour pressure in that functional allows (where it isn't also a reactant, and the calculated solids and 100 Pa of O2 can make it up; RPBE's is often many powers of ten above the others', and can give false etching), and the face keeps its structure. In a cycle, residues stay on top and block the face, and a solid that their chemical potentials favour is only noted. The precursor was also run by itself, on the steps that all its cycles on this face share, and once more with its metal's carbides, nitrides, oxides and phosphides free to grow and one atomic layer of the film within reach. Any carbon of its own can also become graphite, with no barrier, in a third such run, and in no other. In those three its own O, and its N except on a nitride, are crowded as its other fragments are. No other solid has a surface of its own, so the model can miss the growth of an oxide that ends a real window. The cycles ended sooner only where they repeated exactly, or were very slow to integrate. Any others are marked as still changing if their deposit varied by over 5% plus 0.005 atoms a nm² in the last 30, unless they swing. A swing's mean can depend on the time steps. The metal and each calculated compound of the film's two elements can grow, with no barrier to nucleation or to mixing, though a bare metal atom reaches a compound only through its pure solid, and one atomic layer of the earlier film can react in each cycle, or in the whole of a reactant's run by itself. Many windows rest on that depth. Si or B that nothing takes up stays adsorbed, so its dose limits itself by assumption. Bare foreign adatoms that are under 1e-20 a site name no solid, unless the face also holds islands of them, or bare carbon chains.", "crowding": "A fragment's binding weakens as in DFT's layers of it, or of one with the same two or more atoms other than H, and steeply beyond the densest, which a small cell can make too sharp for a large ligand. Any other, and NH3, is raised by the layer's spreading pressure times its van der Waals footprint, and if it's volatile by at most its binding. Any attraction in DFT's layers is left out, unless single atoms gather into islands. A gas with a calculated vapour pressure counts as volatile above 1e-4 Pa, a sharp switch that can itself start or stop the growth. Only this cycle's own layers lend their curves, so another cycle on this face may crowd the same fragment differently. A molecule that may lie on top of the layer takes almost no room, so one that evaporates slowly can pile up past a layer. A metal complex's saddle is raised as its reactants are, and any other by the mean of its two sides. There are no hydrogen bonds between unlike species, so NH3 and H2O are hindered too much. In 5678 of our rev-vdW-DF2 calculations of a fragment or a saddle in a layer of another, made after this rule was chosen, the mean rise was 0.52 eV, and 0.80 eV by this rule, whose mean error was 0.50 eV (77% of the rises' mean size). 40% of those layers were of O, CO, Cl or F, and 75% on pure metals. A full layer can jam, since a step's products need their whole size in it, which can give a false lack of growth. Growth can be very sensitive to those sizes: making one residue 7% smaller cut one cycle's a hundredfold, and giving fragments that differ only in H their own sizes, in place of one, moved some onsets by over 200 K, in several functionals alike. The model also assumes that H crowds only H, that bare metal atoms crowd only each other, that a co-reactant's own O, N, halogen, Si, B, Al or Zn species crowd only each other (but for O beside a halide or oxide precursor), and that all the rest crowd each other. In DFT's layers those groups do crowd each other. The assumption stands in for a real layer's defects and for reactions on top of it, so the groups' amounts can add up to more than a real face holds. One further run has a single group."}, "checks_against_measurements": ["This model missed our pass mark against published processes (70% of each outcome right, and temperatures within 50 K, better than guessing their median and 75% in order). So did an earlier version, whose cases guided its changes. It ran at its own doses, on flat faces, and is fitted to no case, but wasn't built blind to any. Growth counted, self-limited or not, at any temperature that the paper tried, unless one foreign solid stayed favoured. The figures are rev-vdW-DF2's. Its new cases are too few for a pass. Of 6 processes that grew the metal, it grew it in 3, but all of those are just old cases with one more dose. In 6 that grew an oxide or a nitride, it grew no metal, but nothing else either. For 7 precursors, its temperatures of decomposition were a mean 219 K from the published ones (42% of the absolute temperature; +162 K with its sign), or 120 K (23%; +40 K) if their carbon can become graphite, against 85 K for guessing their median. Many of the published ones are only upper bounds, and one is disputed. On the old cases, which are no test of the changes, it grew the metal in 19 of the 24 that did (RPBE in 4, and rev-vdW-DF2 in 2 if every adsorbate crowds every other), and wrongly in 3 of the 11 that didn't. It was off by 78 K (16%; +58 K) in 18 lowest reported temperatures of growth, against 47 K for guessing, and by 267 K (50%; +255 K) in 8 of decomposition, or 126 K (24%; +37 K) with graphite, against 86 K. Temperatures outside 50 to 650 °C count as those ends, and without graphite 9 of the 15 precursors didn't decompose below 650 °C. Most of the processes that grew the metal burn the ligands of Ru, Rh or Ir, and none confirms the model's growth from a chloride, or of a silicide or an aluminide.", "The model also missed our pass mark on published processes for Co, Cu, Ni, Pt, W and four nitrides, with no silicide or aluminide among them. They were listed beforehand, but the model was then changed after runs on closely related cycles, and a few weren't calculated. In rev-vdW-DF2 it grew the metal in 13 of 15 that did (7 if every adsorbate crowds every other, and 4 in RPBE), though two of those were only a Cu precursor's own decomposition. The count stayed at 13 until more of nitrogen's steps were added, which made it 14, but that came after these results had been seen, so the gain is no test. It grew the metal in just 2 of 12 more that had been set aside as poorer tests. It grew a conducting nitride in 2 of 10 that did, and only from 450 °C. Of 28 that gave an oxide, another nitride or nothing, it wrongly grew the conductor in 11 (4 with that crowding), and nothing in 14. With O₂ or O₃ as the only co-reactant, all 12 processes of Co, Cu, Ni and W really gave oxides, but it gave the metal in 7. It was off by a mean 122 K (23% of the absolute temperature; +89 K with its sign) in 11 lowest reported temperatures of growth, most of all on the nitrides, against 79 K for guessing their median. In 11 temperatures of decomposition, many only bounds and none on Cu or Ni, it was off by 264 K (51%; +264 K), or 135 K (26%; +84 K) with graphite, against 66 K. Those figures count as 650 °C the 2 that didn't grow below that, and the 7 that didn't decompose (1 with graphite).", "Against the tabulated enthalpies of 26 whole reactions of 12 precursors (halides, carbonyls and RuO₄), for each molecule of precursor, the mean absolute error was 1.57 eV (47% of the mean size) in rev-vdW-DF2, 1.59 (47%) in r²SCAN+rVV10, 1.94 (57%) in optB88-vdW and 1.76 (52%) in RPBE. Every one was too far uphill in every method, so the methods' spread doesn't show this error. VASP repeated three of them in all but RPBE, and was a further 0.05 to 0.36 eV uphill (2% to 13% of the error). In rev-vdW-DF2, 93 differences between them of over 0.3 eV (5.1 on average) were 15% off, and 95% had the right sign. So rev-vdW-DF2 missed our pass mark (0.5 eV and 15%). For 3 that burn two precursors' ligands, the mean absolute error was 5.53 eV (8.9% of the mean size) in rev-vdW-DF2, 4.46 (7.1%) in r²SCAN+rVV10, 5.67 (9.1%) in optB88-vdW and 4.88 (7.8%) in RPBE. So rev-vdW-DF2 missed our pass mark (the same).", "Against 15 barriers of small molecules on Ru, Rh, Ir and NiAl, derived from measurements (three are those of functionals that match molecular beams, one of them RPBE), the mean absolute error was 0.41 eV (46% of the mean size) in rev-vdW-DF2, 0.50 (55%) in r²SCAN+rVV10, 0.35 (39%) in optB88-vdW and 0.16 (18%) in RPBE. On average rev-vdW-DF2 put the 7 from the gas 0.56 eV (77%) too low, the 5 splittings on the surface 0.29 eV (31%) too low and the 3 recombinations 0.28 eV (22%) too high. In rev-vdW-DF2, 29 differences between them of over 0.2 eV (0.87 on average) were 58% off, and 86% had the right sign. So rev-vdW-DF2 missed our pass mark (0.2 eV and 25%, with differences under 50% off and 85% right in sign). RPBE met it. Trends between faces are barely tested. No measured case had a halogen, a precursor or a large ligand, or was on Mo or a silicide.", "Against 9 binding energies of H, O and small molecules on Ru, Rh and Ir, derived from measurements, the mean absolute error was 0.33 eV (29% of the mean size) in rev-vdW-DF2, 0.49 (43%) in r²SCAN+rVV10, 0.33 (29%) in optB88-vdW and 0.29 (25%) in RPBE. In rev-vdW-DF2, all of them were too strong. RPBE's error is mostly that of NH₃ and two alkanes, which it binds too weakly or not at all. In rev-vdW-DF2, 7 differences between them of over 0.2 eV (0.61 on average) were 25% off, and 100% had the right sign. So rev-vdW-DF2 missed our pass mark (0.2 eV and 25%, with differences under 50% off and 85% right in sign). Trends between faces are barely tested. No measured case had a halogen, a precursor or a large ligand, or was on Mo or a compound."], "this_network": {"fragments": 27, "steps": {"with a saddle": 27, "with no saddle on their lowest proposed path": 4, "with an estimated top": 4, "dropped, since a fragment of theirs falls apart by itself": 2}, "layers": 6}, "how_steps_are_given": "Each functional's list is the reaction energy and the barrier (electronic, in eV), and log10 of the rate constant per second at 200, 300 and 400 °C. All are for the bare face, and count from reactants that lie apart, so crowding changes them. A rate is the constant times each reactant's coverage, and a landing's is for one site at its dose's pressure. The bonds and the prefactor are rev-vdW-DF2's, and the prefactor goes with the electronic barrier at 300 °C. The lists of fastest steps rank only scissions, chosen transfers and desorption, and not additions or most other reverse steps, which may be faster.", "cycle": {"simulation": "rev-vdW-DF2's at 400 °C", "outcome": "self-limited growth, off the film's composition", "its last cycle's balance for each Mo atom, to two figures, without traces but with side reactions, which an endless supply of gas can make huge": "8 MoBr4(g) + 3.8 Si2H6(g) → MoSi2(s) + 7 MoBr3(g) + 5.5 SiBr2(g) + 11 H2(g)", "doubt": "For its gases to leave at 400 °C, the model's crowding has to weaken their binding: MoBr3's by at least 2.6 eV. On a real face they may stay, or react in another way.", "route": "One closed route along that cycle's net flows, for one unit of MoSi2. Others run beside it, so its net reaction needn't be the balance.", "net": {"reaction": "MoBr4(g) + 2 Si2H6(g) → MoSi2(s) + 2 SiBr2(g) + 6 H2(g)", "electronic energy, and free energy at 200, 300 and 400 °C with each gas at 1 bar, in eV": {"rev-vdW-DF2": [-1.65, -4.5, -5.03, -5.56], "r²SCAN+rVV10": [-0.75, -3.6, -4.13, -4.66], "optB88-vdW": [-1.01, -3.86, -4.39, -4.92], "RPBE": [-0.86, -3.71, -4.24, -4.77]}, "agreement": "The functionals agree on the sign at 300 °C, where they differ by up to 0.90 eV, or 20% of its mean size.", "by_other_methods": {"about": "Enthalpy at 298 K, partly from measurement. The gases and the solid's free atoms are in each method, in Gaussians, with rev-vdW-DF2's vibrations. The atoms condense by their elements' measured enthalpies of sublimation (CRC Handbook, 2000), and a compound forms from its elements in rev-vdW-DF2. It has no spin–orbit coupling, whose lowering of a heavy atom would put deposition further downhill. No rate or simulation uses it. Against the tabulated enthalpies of 12 reductions of gaseous halides and oxides by H₂, the mean absolute error was 0.46 eV (20% of the mean size) in ωB97M-V, 0.55 (23%) in ωB97M(2) and 0.35 (15%) in CCSD(T). So ωB97M-V missed our pass mark (0.5 eV and 15%). On the 26 reactions by which the slabs' methods were checked, the mean absolute error was 0.72 eV (21% of the mean size) in ωB97M-V, 0.85 (25%) in ωB97M(2) and 0.32 (9.4%) in CCSD(T). On the 3 that burn ligands, the mean absolute error was 1.68 eV (2.7% of the mean size) in ωB97M-V, 1.68 (2.7%) in ωB97M(2) and 0.32 (2.1%) in CCSD(T) (on the 1 that gave a value). No scored case had Rh or Ir.", "enthalpy_at_25_°C_eV": {"CCSD(T)": -2.5, "ωB97M-V": -2.6, "ωB97M(2)": -2.14}}}, "doses": [{"dose": "MoBr4", "sum": "MoBr4(g) + 4 Si* → MoSi2(s) + 2 SiBr2(g)", "steps": [{"step": "MoBr4(g) → MoBr4*", "rev-vdW-DF2": [-3.17, 0.0, 3.6, 3.6, 3.5], "r²SCAN+rVV10": [-3.04, 0.0, 3.6, 3.6, 3.5], "optB88-vdW": [-3.13, 0.0, 3.6, 3.6, 3.5], "RPBE": [-1.44, 0.0, 3.6, 3.6, 3.5]}, {"step": "MoBr4* → MoBr3* + Br*, with no saddle by assumption", "note": "Many starts of MoBr4* fell apart as they relaxed on the learned potential PET-MAD, so the simulation lets it split and rejoin with no saddle, beside any path that has one. DFT didn't test that.", "reaction_energy_eV": {"rev-vdW-DF2": -2.21, "r²SCAN+rVV10": -2.31, "optB88-vdW": -2.1, "RPBE": -1.96}}, {"step": "MoBr3* → MoBr2* + Br*", "rev-vdW-DF2": [-0.35, 0.46, 7.3, 8.1, 8.7], "r²SCAN+rVV10": [-0.41, 0.45, 7.4, 8.2, 8.8], "optB88-vdW": [-0.33, 0.49, 7.0, 7.9, 8.6], "RPBE": [-0.2, 0.5, 6.9, 7.8, 8.5], "bonds_at_the_saddle": "Mo–Br 4.01 Å", "log10_prefactor": 12.2}, {"step": "MoBr2* → MoBr* + Br*", "rev-vdW-DF2": [0.49, 1.37, -1.7, 0.8, 2.6], "r²SCAN+rVV10": [0.52, 1.46, -2.7, 0.0, 1.9], "optB88-vdW": [0.46, 1.36, -1.6, 0.9, 2.7], "RPBE": [0.39, 1.13, 0.9, 3.0, 4.5], "bonds_at_the_saddle": "Mo–Br 3.88 Å", "log10_prefactor": 12.9}, {"step": "MoBr* → Mo* + Br*", "rev-vdW-DF2": [0.52, 1.34, -1.3, 1.1, 2.9], "r²SCAN+rVV10": [0.58, 1.43, -2.3, 0.3, 2.2], "optB88-vdW": [0.5, 1.32, -1.1, 1.3, 3.1], "RPBE": [0.45, 1.15, 0.7, 2.8, 4.3], "bonds_at_the_saddle": "Mo–Br 3.49 Å", "log10_prefactor": 12.9}, {"step": "Br* + Si* → SiBr*", "times": "2", "rev-vdW-DF2": [0.26, 1.01, 2.1, 3.9, 5.3], "r²SCAN+rVV10": [0.26, 1.18, 0.2, 2.4, 4.0], "optB88-vdW": [0.2, 0.95, 2.7, 4.5, 5.7], "RPBE": [0.1, 1.1, 1.1, 3.1, 4.6], "bonds_at_the_saddle": "Si–Br 2.64 Å", "log10_prefactor": 12.8}, {"step": "SiBr* + Br* → SiBr2*", "times": "2", "rev-vdW-DF2": [0.48, 1.05, 1.7, 3.6, 5.0], "r²SCAN+rVV10": [0.52, 1.16, 0.5, 2.6, 4.1], "optB88-vdW": [0.44, 1.04, 1.8, 3.7, 5.1], "RPBE": [0.39, 1.02, 2.0, 3.9, 5.2], "bonds_at_the_saddle": "Br–Si 2.74 Å", "log10_prefactor": 12.9}, {"step": "SiBr2* → SiBr2(g)", "times": "2", "rev-vdW-DF2": [2.64, 2.64, -10.1, -5.4, -2.1], "r²SCAN+rVV10": [2.96, 2.96, -13.5, -8.2, -4.5], "optB88-vdW": [2.63, 2.63, -10.0, -5.3, -2.0], "RPBE": [1.8, 1.8, -1.2, 2.0, 4.2], "log10_prefactor": 17.8}, {"step": "Mo* → Mo(s)", "reaction_energy_eV": {"rev-vdW-DF2": -1.62, "r²SCAN+rVV10": -1.6, "optB88-vdW": -1.6, "RPBE": -1.41}}, {"step": "1/2 Mo(s) + Si* → 1/2 MoSi2(s)", "times": "2", "reaction_energy_eV": {"rev-vdW-DF2": -0.9, "r²SCAN+rVV10": -0.98, "optB88-vdW": -0.83, "RPBE": -0.88}}]}, {"dose": "Si2H6", "sum": "2 Si2H6(g) → 6 H2(g) + 4 Si*", "steps": [{"step": "Si2H6(g) → SiH3SiH2* + H*", "times": "2", "note": "No minimum was found for Si2H6*, whose pieces stand for it.", "rev-vdW-DF2": [-2.02, 0.0, 5.0, 5.0, 4.9], "r²SCAN+rVV10": [-2.23, 0.0, 5.0, 5.0, 4.9], "optB88-vdW": [-1.83, 0.0, 5.0, 5.0, 4.9], "RPBE": [-1.02, 0.0, 5.0, 5.0, 4.9]}, {"step": "SiH3SiH2* → SiH2* + SiH3*", "times": "2", "rev-vdW-DF2": [-0.72, 0.34, 9.3, 9.9, 10.3], "r²SCAN+rVV10": [-0.66, 0.38, 8.9, 9.5, 10.0], "optB88-vdW": [-0.79, 0.44, 8.2, 9.0, 9.5], "RPBE": [-0.7, 0.49, 7.6, 8.5, 9.1], "bonds_at_the_saddle": "Si–Si 3.86 Å", "log10_prefactor": 12.8}, {"step": "SiH3* → SiH2* + H*", "times": "2", "rev-vdW-DF2": [0.0, 0.61, 6.9, 7.9, 8.7], "r²SCAN+rVV10": [0.0, 0.59, 7.1, 8.1, 8.8], "optB88-vdW": [0.0, 0.64, 6.5, 7.6, 8.4], "RPBE": [0.01, 0.56, 7.4, 8.3, 9.0], "bonds_at_the_saddle": "Si–H 1.83 Å", "log10_prefactor": 13.3}, {"step": "SiH2* → SiH* + H*", "times": "4", "rev-vdW-DF2": [-0.3, 0.32, 9.5, 10.0, 10.4], "r²SCAN+rVV10": [-0.38, 0.19, 10.9, 11.2, 11.4], "optB88-vdW": [-0.24, 0.39, 8.8, 9.4, 9.9], "RPBE": [-0.25, 0.24, 10.3, 10.7, 10.9], "bonds_at_the_saddle": "Si–H 1.88 Å", "log10_prefactor": 12.8}, {"step": "SiH* → Si* + H*", "times": "4", "rev-vdW-DF2": [0.0, 0.35, 9.8, 10.4, 10.8], "r²SCAN+rVV10": [0.0, 0.4, 9.2, 9.9, 10.4], "optB88-vdW": [0.08, 0.36, 9.7, 10.3, 10.7], "RPBE": [-0.04, 0.26, 10.7, 11.2, 11.5], "bonds_at_the_saddle": "Si–H 2.01 Å", "log10_prefactor": 13.5}, {"step": "2 H* → H2*", "times": "6", "note": "Its top is the highest of several saddles.", "rev-vdW-DF2": [1.01, 1.18, 2.1, 4.3, 6.0], "r²SCAN+rVV10": [1.17, 1.29, 0.9, 3.4, 5.2], "optB88-vdW": [0.96, 1.14, 2.5, 4.7, 6.3], "RPBE": [0.86, 1.11, 2.8, 5.0, 6.5], "bonds_at_the_saddle": "H–H 0.76 Å", "log10_prefactor": 14.8}, {"step": "H2* → H2(g)", "times": "6", "rev-vdW-DF2": [0.06, 0.06, 11.4, 11.4, 11.3], "r²SCAN+rVV10": [0.05, 0.05, 11.5, 11.4, 11.4], "optB88-vdW": [0.07, 0.07, 11.3, 11.2, 11.2], "RPBE": [-0.01, 0.0, 12.2, 12.0, 11.8], "log10_prefactor": 11.9}]}]}, "competing_reactions": {"fastest_steps_of_each_reactant_and_ligand": {"MoBr4*": [{"step": "MoBr4* + Si* → MoBr3* + SiBr*", "note": "Its top isn't a converged saddle, but is held where a learned potential's was.", "rev-vdW-DF2": [-1.95, 0.0, 13.0, 13.1, 13.1], "r²SCAN+rVV10": [-2.05, 0.0, 13.0, 13.1, 13.1], "optB88-vdW": [-1.9, 0.0, 13.0, 13.1, 13.1], "RPBE": [-1.86, 0.0, 13.0, 13.1, 13.1], "log10_prefactor": 13.1}, {"step": "MoBr4* → MoBr3* + Br*, with no saddle by assumption", "values": "as above"}, {"step": "MoBr4* → MoBr3* + Br*", "note": "Its lowest proposed path had no saddle. Any further barrier is the height of a pose on that path over the lowest one.", "rev-vdW-DF2": [-2.21, 0.36, 9.0, 9.8, 10.3], "r²SCAN+rVV10": [-2.31, 0.28, 9.9, 10.5, 10.9], "optB88-vdW": [-2.1, 0.41, 8.5, 9.3, 9.9], "RPBE": [-1.96, 0.69, 5.6, 6.9, 7.9], "log10_prefactor": 12.9}, {"step": "MoBr4* → MoBr4(g)", "rev-vdW-DF2": [3.17, 3.17, -14.7, -9.0, -5.0], "r²SCAN+rVV10": [3.04, 3.04, -13.2, -7.8, -4.0], "optB88-vdW": [3.13, 3.13, -14.2, -8.6, -4.7], "RPBE": [1.44, 1.44, 3.8, 6.2, 7.9], "log10_prefactor": 18.9}]}, "the_precursor_alone": {"about": "One dose and purge of the precursor on the clean face at 400 °C, in rev-vdW-DF2's simulation.", "gases_given_off_less_taken_up_per_nm2": {"MoBr4(g)": -3.5, "MoBr3(g)": 0.56, "SiBr2(g)": 0.36, "Br2(g)": 0.0088}, "left_on_each_nm2": {"MoBr3*": 3.0, "SiBr2*": 1.3, "Br*": 0.079}, "doubt": "For its gases to leave at 400 °C, the model's crowding has to weaken their binding: MoBr3's by at least 2.6 eV. On a real face they may stay, or react in another way.", "one_of_its_routes": "3/8 Mo5Si3(s) + MoBr4(g) → 5/8 Mo3Si(s) + MoBr3* + 1/2 SiBr2*", "steps": [{"step": "MoBr4(g) → MoBr4*", "values": "as above"}, {"step": "MoBr4* → MoBr3* + Br*, with no saddle by assumption", "values": "as above"}, {"step": "3/4 Mo5Si3(s) → 5/4 Mo3Si(s) + Si*", "times": "1/2", "reaction_energy_eV": {"rev-vdW-DF2": 0.93, "r²SCAN+rVV10": 1.01, "optB88-vdW": 0.9, "RPBE": 0.94}}, {"step": "Br* + Si* → SiBr*", "times": "1/2", "values": "as above"}, {"step": "SiBr* + Br* → SiBr2*", "times": "1/2", "values": "as above"}]}, "by_thermodynamics": {"about": "Each reactant's most favourable overall reaction by itself or with the film, whatever its rate, among the calculated solids and this network's gases, by rev-vdW-DF2's free energy at 300 °C.", "MoBr4": {"reaction": "Mo5Si3(s) + MoBr4(g) → 2 Mo3Si(s) + SiBr4(g)", "electronic energy, and free energy at 200, 300 and 400 °C with each gas at 1 bar, in eV": {"rev-vdW-DF2": [-1.4, -1.19, -1.15, -1.11], "r²SCAN+rVV10": [-1.17, -0.96, -0.91, -0.87], "optB88-vdW": [-1.31, -1.1, -1.06, -1.01], "RPBE": [-1.0, -0.79, -0.75, -0.7]}, "agreement": "The functionals agree on the sign at 300 °C, where they differ by up to 0.40 eV, or 41% of its mean size."}, "Si2H6": {"reaction": "2/7 Mo5Si3(s) + Si2H6(g) → 10/7 MoSi2(s) + 3 H2(g)", "electronic energy, and free energy at 200, 300 and 400 °C with each gas at 1 bar, in eV": {"rev-vdW-DF2": [-1.66, -2.59, -2.76, -2.93], "r²SCAN+rVV10": [-1.66, -2.59, -2.76, -2.93], "optB88-vdW": [-1.24, -2.17, -2.34, -2.52], "RPBE": [-1.24, -2.17, -2.34, -2.51]}, "agreement": "The functionals agree on the sign at 300 °C, where they differ by up to 0.42 eV, or 16% of its mean size."}}, "decomposition_in_the_gas": {"method": "Single points in Gaussian bases in our DFT code, on PBE0-D3(BJ) structures, for the single steps that a search with the learned potential OrbMol-v2 found likeliest. Saddles have transition-state theory's rates, and bonds that break without one a ceiling, from rejoining at every collision. The rates are for 10 Pa of the vapour in 100 Pa of N2, and are forward ones alone, so less is lost where the products rejoin. Surfaces, chains and routes of several steps aren't counted, and can be far faster. Against 5 measured rates of silanes' and aluminium alkyls' eliminations at high pressure, the rates were off by a mean factor of 18.1 in ωB97M-V, 19.8 in PBE0-D3(BJ) and 86.0 in r²SCAN-D4. As free-energy barriers, in ωB97M-V, 8 differences between them of over 0.2 eV (0.68 on average) were 29% off, and 100% had the right sign. So ωB97M-V missed our pass mark (tenfold, with differences under 50% off and 85% right in sign). No transition metal's rate was checked, nor the slowing at low pressure. These rates aren't in the simulation.", "MoBr4": {"fastest_at_400_°C": "MoBr4 → MoBr3 + Br", "log10 of a ceiling on the calculated channels' forward rate per second at 200, 300 and 400 °C": {"ωB97M-V": [-12.1, -7.7, -4.7], "PBE0-D3(BJ)": [-14.4, -9.6, -6.3], "r²SCAN-D4": [-16.7, -11.4, -7.8], "ωB97M(2)": [-14.8, -9.8, -6.5], "CCSD(T)": [-13.7, -9.0, -5.8]}}, "Si2H6": {"fastest_at_400_°C": "Si2H6 → SiH4 + SiH2", "doubts": ["Some of these results are doubtful; see the notes after them."], "log10 of the calculated channels' forward rate per second at 200, 300 and 400 °C": {"ωB97M-V": [-7.6, -3.8, -1.2], "PBE0-D3(BJ)": [-9.8, -5.4, -2.5], "r²SCAN-D4": [-9.9, -5.5, -2.6], "ωB97M(2)": [-8.0, -4.1, -1.5], "CCSD(T)": [-8.0, -4.1, -1.5]}, "notes_on_the_results": {"doubts": ["This molecule is one of the check's. At 327 °C and high pressure, ωB97M-V's rate for single molecules is 25 times too fast."]}}}}, "simulated_growth": {"about": "Simulated every 25 °C. Growth is the metal's atoms a nm² in the last cycle, and counts from 0.15. It's unlimited, as in chemical vapour deposition, if it's over 30 or if a dose of the precursor by itself still deposits over a quarter as much after 200 to 1,900 s of it, on the shared steps, which lack any traps or routes that this cycle's add. That deposit may then still be changing, by tenfold or more. What one reactant deposits otherwise is named at about that share, and etching is a net loss of the metal. Such rates assume an endless supply of gas. Self-limited growth needn't be saturated, since the cycle may clear the residues that stop a reactant by itself. A window is where growth is self-limited, the metal's share of the deposit is within 9 at.% of the film's, the precursor doesn't go on depositing with its residues, and no foreign solid is named. One is named only if it's favoured at the end of every dose (in unlimited growth, of the precursor's), among the elements and the incomplete set of compounds, nearly all binary, that were calculated. The face also has to hold over one atom a nm² of each of its foreign elements, even if only in whole ligands, so a solid may be favoured within a window too. Of several, the one that gains most for each of its atoms is named, though another may be more stable. All four functionals put every checked deposition from a halide, a carbonyl or RuO4 too far uphill, by about half of its enthalpy's mean size, so a lack of growth, or etching, may be false even where they agree.", "doubt": "Any metal from the precursor by itself grows at this compound face's rates, though it would soon cover the face, so such growth may be false. MoBr3 leaves as fast as its vapour pressure in the model allows at 350 to 450 °C in rev-vdW-DF2; 400 to 500 °C in r²SCAN+rVV10; 375 to 475 °C in optB88-vdW. That rate is an upper bound, and the pressure can be several powers of ten off, so any etching, onset or end of growth there is unsure.", "rev-vdW-DF2": {"outcomes": {"50 to 375 °C": "no growth of Mo5Si3", "400 to 475 °C": "self-limited growth, off the film's composition", "500 to 650 °C": "self-limited growth, off the film's composition; a dose converts or removes nearly all of the main solid within reach, so the amounts may depend on that assumed depth"}, "°C": [100, 150, 200, 250, 300, 350, 400], "Mo in a cycle": [0, 0, 0, 0, 0, 0.021, 0.3], "Si in a cycle": [0, 0, 0, 0, 0, 0.042, 0.59], "Mo from the precursor alone": [0, 0, 0, 0, 0, 0, 0], "at_375_°C_where_the_cycles_give_no_growth": {"left_on_each_nm2": {"Si*": 18, "MoBr3*": 2.1, "MoBr2*": 0.89, "Br*": 0.074}, "most_limiting_step": "SiBr* + Br* → SiBr2*, in the dose and purge of MoBr4. Its barrier on the bare face is 1.05 eV. Made ten times faster both ways, it raises the growth a few cycles later from 0.14 to 0.46, the most of 12 tried that pile up no residue. Over the last 20 of 200 more cycles the mean growth is 0.46 with that haste, and 0.14 without."}}, "r²SCAN+rVV10": {"outcomes": {"50 to 425 °C": "no growth of Mo5Si3", "450 to 500 °C": "self-limited growth, off the film's composition", "525 to 650 °C": "self-limited growth, off the film's composition; a dose converts or removes nearly all of the main solid within reach, so the amounts may depend on that assumed depth"}, "°C": [100, 150, 200, 250, 300, 350, 400], "Mo in a cycle": [0, 0, 0, 0, 0, 0, 0.026], "Si in a cycle": [0, 0, 0, 0, 0, 0, 0.052], "Mo from the precursor alone": [0, 0, 0, 0, 0, 0, 0], "at_400_°C_where_the_cycles_give_no_growth": {"left_on_each_nm2": {"Si*": 18, "MoBr3*": 2.5, "MoBr2*": 0.52}, "most_limiting_step": "SiBr* + Br* → SiBr2*, in the dose and purge of Si2H6. Its barrier on the bare face is 1.16 eV. Made ten times faster both ways, it raises the growth a few cycles later from 0.026 to 0.21, the most of 12 tried that pile up no residue. Over the last 20 of 200 more cycles the mean growth is 0.21 with that haste, and 0.026 without."}}, "optB88-vdW": {"outcomes": {"50 to 300 °C": "no growth of Mo5Si3", "325 to 450 °C": "self-limited growth, off the film's composition", "475 to 650 °C": "self-limited growth, off the film's composition; a dose converts or removes nearly all of the main solid within reach, so the amounts may depend on that assumed depth"}, "°C": [100, 150, 200, 250, 300, 350, 400], "Mo in a cycle": [0, 0, 0, 0, 0.053, 0.51, 3.1], "Si in a cycle": [0, 0, 0, 0, 0.11, 1.0, 6.2], "Mo from the precursor alone": [0, 0, 0, 0, 0, 0, 0], "at_300_°C_where_the_cycles_give_no_growth": {"left_on_each_nm2": {"Si*": 14, "MoBr3*": 2.4, "MoBr2*": 0.64}, "most_limiting_step": "MoBr* → Mo* + Br*, in the dose and purge of MoBr4. Its barrier on the bare face is 1.32 eV. Made ten times faster both ways, it raises the growth a few cycles later from 0.053 to 0.1, the most of 12 tried that pile up no residue. Over the last 20 of 200 more cycles the mean growth is 0.1 with that haste, and 0.053 without. It makes a bare adatom, which real growth may not need."}}, "RPBE": {"outcomes": {"50 to 225 °C": "no growth of Mo5Si3", "250 to 375 °C": "self-limited growth, off the film's composition", "400 to 550 °C": "self-limited growth, off the film's composition; a dose converts or removes nearly all of the main solid within reach, so the amounts may depend on that assumed depth", "575 to 650 °C": "etching; a dose converts or removes nearly all of the main solid within reach, so the amounts may depend on that assumed depth"}, "°C": [100, 150, 200, 250, 300, 350, 400], "Mo in a cycle": [0, 0, 0, 0.43, 3.1, 4.9, 4.9], "Si in a cycle": [0, 0, 0, 0.86, 6.3, 9.7, 9.9], "Mo from the precursor alone": [0, 0, 0, 0, 0, 0.0055, 0], "at_225_°C_where_the_cycles_give_no_growth": {"left_on_each_nm2": {"Si*": 12, "MoBr3*": 2.7, "MoBr2*": 0.35}, "most_limiting_step": "Br* + Si* → SiBr*, in the dose and purge of MoBr4. Its barrier on the bare face is 1.10 eV. Made ten times faster both ways, it raises the growth a few cycles later from 0.005 to 0.12, the most of 18 tried that pile up no residue. Over the last 20 of 200 more cycles the mean growth is 0.13 with that haste, and 0.005 without."}}, "rev-vdW-DF2, if every adsorbate crowds every other": {"50 to 125 °C": "no growth of Mo5Si3, with solid MoBr2 favoured", "150 to 350 °C": "no growth of Mo5Si3", "375 to 600 °C": "self-limited growth, off the film's composition", "625 °C": "self-limited growth, off the film's composition; a dose converts or removes nearly all of the main solid within reach, so the amounts may depend on that assumed depth", "650 °C": "unlimited growth, off the film's composition; a dose converts or removes nearly all of the main solid within reach, so the amounts may depend on that assumed depth"}, "rev-vdW-DF2, if a metal atom can join or leave the film with one halogen, as at a kink": {"50 to 225 °C": "no growth of Mo5Si3", "250 to 400 °C": "self-limited growth, off the film's composition", "425 to 500 °C": "self-limited growth, off the film's composition; a dose converts or removes nearly all of the main solid within reach, so the amounts may depend on that assumed depth", "525 to 625 °C": "unlimited growth, off the film's composition; a dose converts or removes nearly all of the main solid within reach, so the amounts may depend on that assumed depth", "650 °C": "unlimited growth, off the film's composition"}}, "one_simulated_cycle": {"about": "Cycle 6 of rev-vdW-DF2's simulation at 400 °C, on each nm². Only the largest amounts are given.", "doses": [{"dose": "MoBr4", "gases_given_off_less_taken_up": {"MoBr4(g)": -2.4, "MoBr3(g)": 2.1, "SiBr2(g)": 1.1}, "left_after_its_purge": {"Si*": 16, "MoBr3*": 2.5, "MoBr2*": 0.5}, "change_in_solids": {"MoSi2(s)": 0.18}}, {"dose": "Si2H6", "gases_given_off_less_taken_up": {"H2(g)": 3.3, "Si2H6(g)": -1.1, "SiBr2(g)": 0.49, "SiH4(g)": 0.0072}, "left_after_its_purge": {"Si*": 18, "MoBr3*": 1.6, "MoBr2*": 1.3, "Br*": 0.16}, "change_in_solids": {"MoSi2(s)": 0.12}}]}, "simulated_window_up_to_400_°C": {"rev-vdW-DF2": "none", "r²SCAN+rVV10": "none", "optB88-vdW": "none", "RPBE": "none", "agreement": "No functional has one.", "rev-vdW-DF2, if every adsorbate crowds every other": "none", "rev-vdW-DF2, if a metal atom can join or leave the film with one halogen, as at a kink": "none", "self-limited growth, without the window's other conditions": {"rev-vdW-DF2": "400 °C", "r²SCAN+rVV10": "none", "optB88-vdW": "325 to 400 °C", "RPBE": "250 to 400 °C"}}}